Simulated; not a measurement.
{"material": "amorphous Al₄₉Si₂₈Hf₂₃ oxynitride with 43% N", "nominal_atomic_percent": {"Al": 20.05, "Hf": 9.41, "N": 25.41, "O": 33.68, "Si": 11.45}, "how_its_cells_were_made": "The learned potential PET-MAD-S 1.6 cooled 6 melts of about 100 atoms (starting temperature 3700 to 4400 K) at 81 to 96 K/ps, with its pressure corrected to DFT's, to 45% of their starting temperature, and then to 300 K in a few ps. VASP, in r²SCAN+rVV10 without spin, then relaxed each glass's atoms and volume at 0 K. Springs kept the hot anions from pairing. So fast a quench leaves more disorder than a real glass has, and the composition may really crystallise or unmix.", "cells": 6, "density": {"method": "The volume that VASP's r²SCAN+rVV10 gave after the learned potential's quench.", "known_error": "It was 4% from the measured density (root mean square) in 45 oxide glasses and dense films.", "g_per_cm3": 4.96}, "thermal_conductivity": {"method": "Calculated by the harmonic theory of Allen and Feldman, in r²SCAN+rVV10 without spin, by our plane-wave PAW DFT code. That relaxed each cell's atoms again at its volume, to 0.003 eV/Å, and found its force constants by perturbation theory, at 500 eV and Γ. They were interpolated to 4×4×4 wavevectors, with the long-ranged forces of the Born charges. A mode's diffusivity sums its couplings to the others by the heat flux, and we gave that sum's delta function a Gaussian's standard deviation of 1.4 to 1.5 meV, which is four spacings of the lower half of the modes. The modes have Bose–Einstein statistics, and the structure is frozen at every temperature. Anharmonicity, the long free paths of sound waves, any electrons' heat and a film's interfaces are left out.", "known_error": "It usually reads low, and it failed its check on films. For about 55 bulk oxide glasses at room temperature, it gave a median 0.8 of the measured value, and 0.65 to 1.1 for eight in ten. About a quarter of those were measured as diffusivities, which we multiplied by our own heat capacities. For 19 oxide and nitride films the median was 0.8 too, but that range was 0.5 to 1.6, and it predicted the changes between one laboratory's films no better than assuming none. In–Zn and In–Ga–Zn oxides read 0.45 to 0.75, and no oxide of Hf or Zr could be checked. Other temperatures are nearly unchecked, and the cold values can be much lower still, as Si₃N₄'s was at 100 K.", "numerical_tests": "In tests on three to fourteen oxide cells each, other k-points, a higher cutoff or HSE06 moved the value at 300 K by under 2%. Twice the atoms moved Al₂O₃'s by 2%, and SiO₂'s by −1 ± 8%. VASP's force constants, with our own sum, agreed within 3% in two cells.", "at_300_k_w_per_m_k": 0.964, "its_standard_error_over_the_cells": 0.02, "by_cell_at_300_k_w_per_m_k": {"1": 0.946, "2": 0.951, "3": 1.02, "4": 0.97, "5": 0.901, "6": 0.992}, "thermal_diffusivity_at_300_k_mm2_per_s": 0.415, "by_temperature_w_per_m_k": {"100 K": 0.376, "150 K": 0.584, "200 K": 0.748, "250 K": 0.871, "300 K": 0.964, "400 K": 1.09, "500 K": 1.16, "600 K": 1.2}}, "minimum_thermal_conductivity": {"method": "Cahill and Pohl's formula, for comparison, with the speeds of sound from Voigt's averages of VASP's r²SCAN+rVV10 elastic constants. For those a learned potential proposed how the ions follow a strain.", "known_error": "For about 75 oxides and nitrides, the value at 300 K was a median 1.0 times the measured one, and 0.7 to 1.6 for eight in ten. Such cells' Young's moduli average about a fifth under the measured ones, so the speeds are probably a tenth low.", "longitudinal_and_transverse_speeds_km_per_s": [6.57, 3.67], "at_300_k_w_per_m_k": 1.2, "at_high_temperature_w_per_m_k": 1.5}, "thermodynamics": {"method": "Our harmonic sums over the same r²SCAN+rVV10 modes of our DFT code, at constant volume.", "known_error": "They weren't checked against measurements. They leave out anharmonicity, expansion, the glass transition and the configurational entropy.", "heat_capacity_j_per_g_k": {"100 K": 0.152, "150 K": 0.251, "200 K": 0.338, "250 K": 0.411, "300 K": 0.469, "400 K": 0.551, "500 K": 0.602, "600 K": 0.635}, "vibrational_entropy_at_300_k_j_per_k_and_mole_of_atoms": 14.3, "zero_point_energy_mev_per_atom": 91.0}, "vibrations": {"method": "Our sums over the same harmonic r²SCAN+rVV10 modes and Allen–Feldman diffusivities of our DFT code, with the cells pooled. A participation ratio is 1 where all atoms share a mode's energy equally.", "known_error": "They weren't checked against measurements. In four cells of various glasses, VASP's wavenumbers agreed within about 5 cm⁻¹ (root mean square). So small a cell describes the lowest band poorly, and overstates a localised mode's participation ratio.", "columns": ["per cent of the modes", "their mean diffusivity in mm²/s", "per cent of the conductivity at 300 K", "their mean participation ratio at Γ", "per cent of the infrared intensity at Γ, by the Born charges of every cell"], "by_wavenumber_per_cm": {"0 to 100": [4.6, 0.702, 12.0, 0.13, 0.6], "100 to 200": [11.8, 0.431, 18.3, 0.26, 2.3], "200 to 300": [13.3, 0.488, 21.6, 0.43, 4.7], "300 to 400": [13.5, 0.453, 18.3, 0.44, 8.0], "400 to 500": [12.0, 0.386, 11.9, 0.41, 11.2], "500 to 600": [11.0, 0.332, 8.0, 0.37, 13.9], "600 to 700": [9.1, 0.273, 4.4, 0.3, 15.8], "700 to 800": [8.3, 0.226, 2.7, 0.24, 15.3], "800 to 900": [7.1, 0.213, 1.7, 0.17, 12.4], "900 to 1000": [5.3, 0.199, 0.9, 0.12, 9.4], "1000 to 1100": [3.2, 0.164, 0.3, 0.08, 5.3], "1100 to 1200": [0.6, 0.069, 0.0, 0.02, 1.1]}}, "dielectric_response": {"method": "Perturbation theory in r²SCAN+rVV10 by our DFT code, on a shifted 2×2×2 mesh, with the ions' part from the harmonic modes at Γ. One soft mode can dominate that part in a cell, so these are medians over every cell.", "known_error": "These weren't themselves checked against measurements. In 356 oxide cells both constants were a median 2% above those of a method in VASP, whose static constant erred by about 25% against measured oxides. That one was 1.6 to 1.8 times too high for five of nine films with much La or Zr, and only 0.4 to 0.6 of the four highest measured constants, those of Nb₂O₅, SrTa₂O₆, LaLuO₃ and a bismuth borate.", "electronic_dielectric_constant": 3.92, "static_dielectric_constant": 12.6, "mean_born_charges_e": {"Al": 2.84, "Hf": 4.53, "N": -2.49, "O": -2.15, "Si": 3.2}}, "run_times": ["r²SCAN+rVV10 relaxation, perturbation theory with a field and Allen–Feldman sums in our DFT code, 6 runs (98 to 103 atoms): 402 to 525 s each on 16 vCPUs (AMD EPYC)."]}